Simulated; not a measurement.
{"step": "SiBrCl* → SiBr* + Cl*", "face": "Mo₅Si₃(110)", "about": "Part of a network of reactions for the thermal atomic layer deposition of Mo5Si3 on itself. The slab was cut from the crystal at rev-vdW-DF2's lattice (a = 9.661, c = 4.905 Å), and is 6.8 Å thick, with its lowest 39% of atoms held and Si outermost. In rev-vdW-DF2 it had the lowest surface energy of 18 endings of 3 low-index faces that aren't polar, each in its smallest cell, at chemical potentials midway between those of the film's equilibria with its two neighbouring solids. In rev-vdW-DF2's tests of this slab with Cl, CO and an adatom, a finer k-mesh than the energies' moved an energy of adsorption by up to 0.01 eV (0.7%), a wider cell (where the site was the same) by 0.010 eV (0.5%), and more held layers by 0.11 eV (5.8%), where the percentages are of those energies' mean size.", "method": "Plane-wave PAW DFT in our DFT code. rev-vdW-DF2 made the structures and vibrations, from starts that learned potentials proposed, and r²SCAN+rVV10, optB88-vdW and RPBE are single points on those structures. optB88-vdW is close kin to rev-vdW-DF2, so their agreement shows little, and RPBE has no dispersion, so it binds large fragments too weakly. A star marks what is adsorbed. Each fragment is alone in its cell on a clean face, where a film that grows is crowded and rough. Energies are electronic, with no zero-point energy unless they say so. The slab is Mo30Si24, with its lowest 21 atoms held, in a cell of 1.01 nm² by 22.5 Å, with a dipole correction. Its k-mesh is 2×2 shifted for structures and 3×3 for energies, which are extrapolated from a Gaussian smearing of 0.2 eV. Each energy had a search for lower electronic states. rev-vdW-DF2's also tested for a magnet, and the other methods have spin only where it found one. Wavenumbers are with the slab held still, so by the reduced mass the stretch of a bond to one of its atoms is too low, by up to about half where that atom is much the lighter. Reactants and products are each at their lowest found, and apart, from runs that aren't among those timed here. Atoms count as bonded within 1.22 times the sum of their covalent radii plus 0.1 Å, and hollows of different stacking aren't told apart.", "search": "The learned potential PET-MAD began 18 scans and 40 guesses with the bonds half made, and refined the lowest, which it also tried at 24 other places. Another learned potential climbed from 32 copies of the lowest tops. DFT tried 3 of the lowest paths, and a lower one may exist. Moves between sites and conformers are taken to be faster than the step. One calculator jumped between all these structures, which is the likely cause of any warning on its trajectory's energy.", "known_errors": ["Against 15 barriers of small molecules on Ru, Rh, Ir and NiAl, derived from measurements (three are those of functionals that match molecular beams, one of them RPBE), the mean absolute error was 0.41 eV (46% of the mean size) in rev-vdW-DF2, 0.50 (55%) in r²SCAN+rVV10, 0.35 (39%) in optB88-vdW and 0.16 (18%) in RPBE. On average rev-vdW-DF2 put the 7 from the gas 0.56 eV (77%) too low, the 5 splittings on the surface 0.29 eV (31%) too low and the 3 recombinations 0.28 eV (22%) too high. In rev-vdW-DF2, 29 differences between them of over 0.2 eV (0.87 on average) were 58% off, and 86% had the right sign. So rev-vdW-DF2 missed our pass mark (0.2 eV and 25%, with differences under 50% off and 85% right in sign). RPBE met it. Trends between faces are barely tested. No measured case had a halogen, a precursor or a large ligand, or was on Mo or a silicide.", "A random 162 steps were searched again on PET-MAD alone, about three times as hard and from another seed. In rev-vdW-DF2 its top was over 0.1 eV lower (about 14% of a typical barrier) in 24, and that much higher in 11. Only 10 of the lower ones were converged saddles that lead to the products, and those were at most 0.5 eV lower.", "As a test of the program alone, VASP made r²SCAN+rVV10 single points on the same structures for 1099 steps of smaller fragments without spin. Its barriers differed from our DFT code's by a mean 0.004 eV (0.6% of their mean size), and by at most 0.03."], "outcome": "The top is a saddle that was converged on DFT's forces, with a negative curvature along its mode. DFT relaxations from its two sides gave the structures before and after it. Those could stop at 0.05 eV/Å, so either may be a shelf and no true minimum.", "top_above_the_reactants_eV": {"rev-vdW-DF2": 0.76, "r²SCAN+rVV10": 0.86, "optB88-vdW": 0.78, "RPBE": 0.85, "range": "0.10 eV, 12% of their mean size (0.10 eV without RPBE)"}, "reaction_energy_eV": {"rev-vdW-DF2": -0.35, "r²SCAN+rVV10": -0.38, "optB88-vdW": -0.32, "RPBE": -0.25, "range": "0.13 eV, 40% of their mean size (0.06 eV without RPBE)", "signs": "agree"}, "rates": {"about": "By transition-state theory, at kT/h over the highest in free energy of the top and the two sides, with no tunnelling, diffusion or count of equivalent paths. Where two fragments meet, a constant is per site, and is to be multiplied by both coverages. The adsorbate's atoms vibrate harmonically on a rigid slab, with imaginary modes and those under 50 cm⁻¹ raised to that, which understates the entropy of what is loosely bound.", "°C": [200, 300, 400], "forward": {"rev-vdW-DF2_zero_point_change_to_the_top_eV": -0.01, "rev-vdW-DF2_prefactor_over_the_top_at_300_°C_per_s": "2.7e+12", "log10_rate_constant_per_s": {"rev-vdW-DF2": [4.5, 5.9, 6.9], "r²SCAN+rVV10": [3.4, 5.0, 6.1], "optB88-vdW": [4.2, 5.7, 6.7], "RPBE": [3.5, 5.0, 6.2], "range": [1.1, 0.9, 0.8], "range_without_RPBE": [1.1, 0.9, 0.8]}}, "backward": {"rev-vdW-DF2_zero_point_change_to_the_top_eV": -0.01, "rev-vdW-DF2_prefactor_over_the_top_at_300_°C_per_s": "5.3e+12", "log10_rate_constant_per_s": {"rev-vdW-DF2": [1.0, 3.1, 4.5], "r²SCAN+rVV10": [-0.4, 1.9, 3.5], "optB88-vdW": [1.1, 3.2, 4.6], "RPBE": [1.1, 3.1, 4.6], "range": [1.5, 1.3, 1.1], "range_without_RPBE": [1.5, 1.3, 1.1]}}}, "in_rev-vdW-DF2": {"apart": {"SiBrCl*": "Si to 2 Mo", "Cl*": "Cl to 2 Mo", "SiBr*": "Si to 2 Mo and 1 Si"}, "along_the_path": {"before": {"eV_against_the_top_on_the_structures_mesh": -0.72, "parting_Cl1–Si2_Å": 2.1, "bonded": "Si to 2 Mo"}, "top": {"eV_against_the_top_on_the_structures_mesh": 0.0, "parting_Cl1–Si2_Å": 3.03, "bonded": "Cl to 1 Si; Si to 2 Mo and 1 Si"}, "after": {"eV_against_the_top_on_the_structures_mesh": -1.09, "parting_Cl1–Si2_Å": 5.56, "bonded": "Cl to 2 Mo; Si to 2 Mo and 1 Si"}}, "at_the_top": {"bonds_to_the_slab_Å": {"Cl1–Si(s)": [2.25], "Si2–Mo(s)": [2.4, 2.4], "Si2–Si(s)": [2.92]}, "own_bonds_Å": {"Si2–Br3": 2.22}, "bader_charge_e": -0.68, "bader_charges_e": {"Cl1": -0.71, "Si2": 0.65, "Br3": -0.62}, "work_function_eV": {"clean": 4.92, "with_it": 5.05}, "d_band_centre_of_the_bonded_atoms_when_clean_eV": -0.32, "largest_move_of_a_slab_atom_Å": 0.16, "wavenumbers_cm-1": "79i 23 39 92 102 155 226 268 512", "structure_Å": "Cl1 0.00 0.00 1.43; Si2 2.20 -2.04 1.01; Br3 2.75 -2.55 3.10; Si(s) 0.18 -0.17 -0.80; Si(s) 3.81 -3.54 -0.92; Mo(s) 2.99 -0.81 -0.90; Mo(s) 1.03 -2.92 -0.90"}}, "run_times": ["a search for a fragment's poses with the learned potential PET-MAD (57 atoms): 277 s on 16 vCPUs (Intel Xeon).", "a search for a step's saddles with the learned potential PET-MAD (57 atoms): 467 s on 16 vCPUs (Intel Xeon).", "rev-vdW-DF2 search for a saddle and its ends in our DFT code, with the learned potential PET-MAD choosing the steps, 2 runs (57 atoms): 360 to 650 s each on 16 vCPUs (AMD EPYC, Intel Xeon).", "rev-vdW-DF2 relaxation of a slab in our DFT code (54 atoms): 20 s on 16 vCPUs (AMD EPYC).", "rev-vdW-DF2 single point on a slab in our DFT code, with a search for lower electronic states, 3 runs (54 to 57 atoms): 14 to 199 s each on 16 vCPUs (AMD EPYC, Intel Xeon).", "r²SCAN+rVV10 single point on a slab in our DFT code, with a search for lower electronic states, 2 runs (54 to 57 atoms): 105 to 143 s each on 16 vCPUs (AMD EPYC, Intel Xeon).", "optB88-vdW single point on a slab in our DFT code, with a search for lower electronic states, 2 runs (54 to 57 atoms): 19 to 47 s each on 16 vCPUs (AMD EPYC).", "RPBE single point on a slab in our DFT code, with a search for lower electronic states, 2 runs (54 to 57 atoms): 16 to 21 s each on 16 vCPUs (AMD EPYC).", "searches for saddles and their ends with a learned potential, and not DFT (57 atoms): 21 s on one shared H100.", "rev-vdW-DF2 force constants of an adsorbate by finite differences in our DFT code (57 atoms): 243 s on 16 vCPUs (AMD EPYC)."]}